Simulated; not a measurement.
{"formula": "Pt3Si", "space_group": "P2_1/m", "property": "plasma frequency and Fermi velocity", "method": {"name": "r²SCAN", "program": "The DFT code and BoltzTraP2 26.3.1", "known_error": "In our tests on 28 metals, its plasma frequencies missed the measured ones by 13% in the median and were mostly too high, most of all in the magnets Fe and FeSn, at 1.7 and 2.6 times the measured."}, "notes": ["BoltzTraP2 interpolated the bands from 1276 irreducible k-points. The sums over the Fermi surface are at 300 K, without spin–orbit coupling. The plasma frequency is Drude's, unscreened. All electrons are taken to have one mean free path λ, which isn't calculated. Correlations that make electrons heavier are left out."], "caution": "The crystal's structure or ground state is in some doubt; see the notes after the results.", "values": {"plasma_frequency_eV": 4.51, "rms_fermi_velocity_1e5_m_per_s": 5.82, "resistivity_times_mean_free_path_1e-16_ohm_m2": 14.8, "lowest_plasma_frequency_eV": 3.76, "highest_plasma_frequency_eV": 5.19, "resistivity_times_mean_free_path_along_best_axis_1e-16_ohm_m2": 11.6, "resistivity_times_mean_free_path_along_worst_axis_1e-16_ohm_m2": 20.1}, "structure": {"cell": {"a": 5.524, "b": 3.6, "c": 6.224, "beta": 104}, "sites": [["Pt", "2e", 0.0712, 0.25, 0.3108], ["Pt", "2e", 0.281, 0.25, 0.9343], ["Pt", "2e", 0.6096, 0.25, 0.3793], ["Si", "2e", 0.6856, 0.25, 0.7939]], "relaxed_in": "r²SCAN", "starting_structure": "a calculated one from the Alexandria database"}, "ground_state": {"method": "r²SCAN", "program": "dft", "energy_above_hull_meV_per_atom": 121, "magnetic_order": "none"}, "notes_on_the_results": {"notes": ["The plasma frequency is 5.19 eV at 13° from the normal to the ab plane, 4.46 along b and 3.76 at 13° from a, with a root mean square of 4.51. On their own k-mesh, these sums have 0.34 states per eV and atom at the Fermi level.", "The resistivity times λ is 11.6 × 10⁻¹⁶ Ω m² at 13° from the normal to the ab plane, 15.0 along b and 20.1 at 13° from a, with a harmonic mean of 14.8.", "The remaining notes are on the crystal's structure and ground state.", "Another structure of this formula, one from the Materials Project in space group Pnma, lies 50 meV per atom below the crystal."]}, "run_times": {"this_property": ["r²SCAN single point with band energies, 5 runs (8 atoms, 378 k-points): from 10 s (bands at 172 k-points) to 22 s (bands at 1,276 k-points) on 16 vCPUs, summing to 71 s.", "BoltzTraP2, band interpolation and Boltzmann transport, 3 runs (8 atoms, 4 bands): from 6 s (172 irreducible k-points) to 9 s (1,276 irreducible k-points) on 4 vCPUs (AMD EPYC), summing to 22 s.", "Together these used 20 vCPU-minutes."]}}